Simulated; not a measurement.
{"formula": "FeIr", "space_group": "Pnma", "property": "plasma frequency and Fermi velocity", "method": {"name": "r²SCAN", "program": "The DFT code and BoltzTraP2 26.3.1", "known_error": "In our tests on 28 metals, its plasma frequencies missed the measured ones by 13% in the median and were mostly too high, most of all in the magnets Fe and FeSn, at 1.7 and 2.6 times the measured."}, "notes": ["BoltzTraP2 interpolated the bands from 2013 irreducible k-points. The sums over the Fermi surface are at 300 K, without spin–orbit coupling, averaged over magnetic domains. The plasma frequency is Drude's, unscreened. All electrons are taken to have one mean free path λ, which isn't calculated. Correlations that make electrons heavier are left out.", "These are the figures of the magnetic order that is given, and can change much with that order.", "The remaining notes are on the crystal's structure and ground state.", "r²SCAN puts the magnetic metals Cr, Fe and Co too low in energy beside many of their compounds, so one that has been made can seem unstable, most of all where that element is among its competing phases.", "r²SCAN can give a metal moments that are too large, or that the real one lacks, and can choose the wrong order."], "caution": "The crystal's structure or ground state is in some doubt; see the notes after the results.", "structure": {"cell": {"a": 4.697, "b": 4.29, "c": 5.232}, "sites": [["Fe", "4c", 0.0885, 0.25, 0.1288], ["Ir", "4c", 0.0959, 0.25, 0.6303]], "relaxed_in": "r²SCAN", "starting_structure": "a calculated one from the Alexandria database"}, "values": {"plasma_frequency_eV": 2.64, "rms_fermi_velocity_1e5_m_per_s": 2.12, "resistivity_times_mean_free_path_1e-16_ohm_m2": 16.4, "lowest_plasma_frequency_eV": 1.88, "highest_plasma_frequency_eV": 3.22, "resistivity_times_mean_free_path_along_best_axis_1e-16_ohm_m2": 11.8, "resistivity_times_mean_free_path_along_worst_axis_1e-16_ohm_m2": 28.1}, "ground_state": {"method": "r²SCAN", "program": "dft", "energy_above_hull_meV_per_atom": 118, "magnetic_order": "antiferromagnetic"}, "notes_on_the_results": {"notes": ["The plasma frequency is 3.22 eV along b, 2.63 along a and 1.88 along c, with a root mean square of 2.64. On their own k-mesh, these sums have 0.78 states per eV and atom at the Fermi level.", "The resistivity times λ is 11.8 × 10⁻¹⁶ Ω m² along b, 16.0 along a and 28.1 along c, with a harmonic mean of 16.4.", "The remaining notes are on the crystal's structure and ground state.", "The crystal lies 118 meV per atom above another structure of this formula, one built by analogy with a form of FeRh, in space group Pm-3m.", "In its magnetic order, a distortion strains the crystal by up to 0.7% and shifts atoms by up to 0.02 Å, which is averaged out in the structure that is given."]}, "run_times": {"this_property": ["r²SCAN single point with band energies, 13 runs (16 atoms, 432 k-points, spin-polarised): from 50 s (bands at 102 k-points) to 1.7 min (bands at 320 k-points) on 16 vCPUs (AMD EPYC), summing to 17 min.", "BoltzTraP2, band interpolation and Boltzmann transport, 4 runs (16 atoms, 20 bands): from 4 s (102 irreducible k-points) to 19 s (2,013 irreducible k-points) on 4 vCPUs (Intel Xeon), summing to 35 s.", "Together these used 4.5 vCPU-hours."]}}